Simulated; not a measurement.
{"formula": "TmFeO3", "space_group": "Pnma", "property": "relaxed structure and ground state", "method": {"name": "PBE+D3", "program": "our DFT code", "in_general": "The crystal is relaxed with density functional theory in our DFT code, a plane-wave PAW code, using PBE+D3, with spin. That is PBE, a GGA functional, with the D3(BJ) correction for dispersion forces. DFT starts from a learned potential's guess (PET-MAD or PET-OMat) where that lies near the starting structure, and from the starting structure too where the guess goes far. A few collinear magnetic orders are tried wherever a moment survives, and the relaxation keeps the starting symmetry unless such an order lowers it. All this is at 0 K, for perfectly ordered crystals, without zero-point energy, spin–orbit coupling or a Hubbard U.", "caveats": ["Holding 4f in the core can leave false steps in formation energy against La and Lu, which keep it in the valence. We haven't measured them in PBE+D3. A frozen 4f shell overstates the lanthanides' contraction. In our r²SCAN tests against measured cells, insulators' volumes were typically 2% too large with Pr or Nd and 1 to 2% too small with Dy to Tm, against 0.5% too large with Y, La or Lu.", "Our PAW files hold the 4f electrons of Tm in the core, as those of a trivalent ion, so its 4f moments and levels are left out unless a method treats that shell by name."]}, "notes": ["Tm is calculated as trivalent, with its 4f electrons held in the core, so their moment and levels are left out. Its PAW file is pslibrary's, regenerated by Quantum ESPRESSO 7.5's atomic code with an added f projector that was set by agreement with VASP.", "Holding 4f in the core can leave false steps in formation energy against La and Lu, which keep it in the valence. We haven't measured them in PBE+D3. A frozen 4f shell overstates the lanthanides' contraction. In our r²SCAN tests against measured cells, insulators' volumes were typically 2% too large with Pr or Nd and 1 to 2% too small with Dy to Tm, against 0.5% too large with Y, La or Lu."], "values": {"volume_Å3_per_atom": 10.93, "density_g_per_cm3": 8.29, "formation_energy_eV_per_atom": -2.517, "band_gap_eV": 0.5, "least_direct_gap_eV": 0.5, "magnetic_order_without_4f_moments": "antiferromagnetic", "net_spin_moment_without_4f_moments_μB_per_formula_unit": 0.0, "largest_atomic_spin_moment_without_4f_moments_μB": 3.49}, "structure": {"cell": {"a": 5.592, "b": 7.539, "c": 5.183}, "sites": [["Tm", "4c", 0.0763, 0.25, 0.477], ["Fe", "4a", 0, 0, 0], ["O", "4c", 0.4549, 0.25, 0.6223], ["O", "8d", 0.1914, 0.5616, 0.689]], "relaxed_in": "PBE+D3", "starting_structure": "a measured one from the Crystallography Open Database", "before_relaxation": {"space_group": "Pnma", "cell": {"a": 5.576, "b": 7.584, "c": 5.251}, "sites": [["Tm", "4c", 0.0691, 0.25, 0.481], ["Fe", "4a", 0, 0, 0], ["O", "4c", 0.4559, 0.25, 0.6148], ["O", "8d", 0.1943, 0.5587, 0.6907]]}}, "measured": ["Measured at an unlisted temperature: a = 5.576 Å, b = 7.584 Å and c = 5.251 Å (Marezio et al., Acta Crystallographica B 26, 2008, 1970; COD 2107088). The relaxed volume is 1.6% smaller. In the measured cell, the relaxed fractional coordinates put every atom within 0.05 Å of its measured place."], "notes_on_the_results": {"notes": ["Relaxed TmFeO₃: space group Pnma, 20 atoms in the primitive cell, 10.93 Å³ per atom, 8.29 g/cm³", "Neighbours: Tm has 8 O at 2.19 to 2.67 Å [1 more O at 3.18 Å]. Fe has 6 O (2 at 1.99, 2 at 2.00 and 2 at 2.04 Å) [FeO₆ octahedron]. O1 has 2 Fe at 2.00 Å and 2 Tm at 2.19 and 2.25 Å. O2 has 2 Fe at 1.99 and 2.04 Å and 3 Tm (1 at 2.24, 1 at 2.44 and 1 at 2.67 Å). The shortest Tm–Fe distance is 3.03 Å, Tm–Tm 3.65 Å and Fe–Fe 3.77 Å.", "Formation energy: −2.517 eV per atom, from hcp Tm (space group P6_3/mmc), ferromagnetic bcc Fe (space group Im-3m) and O₂ molecules.", "Magnetism: antiferromagnetic, with no net moment. Spins are opposed in all of the Fe–Fe pairs at 3.77 Å and in all at 3.81 Å. The spins form alternating (110) layers, 2.2 Å apart. The pairs that O bridges at over 140° are Fe–O–Fe at 3.77 Å (140°) and 3.81 Å (142°), all opposed. The moments within atomic spheres, whose radii are about 0.4 of each atom's shortest bond and so grow with it, are Fe ±3.49 μB. Tm's 4f moment is left out, since its 4f electrons are held in the core.", "This is the lowest state found from 30 collinear starts. On one structure close to the final one, rougher runs with fewer k-points give the states these energies in meV per Fe, by the share of Fe–Fe pairs that are opposed: this order (all at 3.77 Å and all at 3.81 Å), −224; none at 3.77 Å and all at 3.81 Å, −133; half at 3.77 Å and half at 3.81 Å, −70; none at 3.77 Å and half at 3.81 Å, −55; parallel, 0. With each relaxed and with the full k-points, this state lies 151 meV per Fe below parallel spins. The list leaves out further states, from −43 up. In the list, the states at −133, −70, −55 and 0 are metals.", "Band gap (PBE+D3): 0.50 eV, direct, at the zone-boundary point k = (0, 0.5, 0.5). Here k is in the reciprocal axes of the conventional cell."]}, "run_times": {"this_calculation": ["Our DFT code, PBE+D3 single point, 22 runs (20 atoms): from 9 s (96 k-points, light settings) to 47 s (96 k-points, spin-polarised, light settings) on 4 vCPUs, summing to 11 min.", "Our DFT code, PBE+D3 single point, 19 runs (spin-polarised): from 9 s (40 atoms, 36 k-points, light settings) to 63 s (20 atoms, 420 k-points) on 16 vCPUs, summing to 6.5 min.", "Our DFT code, PBE+D3 relaxation, 5 runs (spin-polarised): from 71 s (20 atoms, 96 k-points, 12 steps) to 16 min (20 atoms, 200 k-points, 14 steps) on 16 vCPUs, summing to 31 min.", "Our DFT code, PBE+D3 single point with band energies, 2 runs (20 atoms, 200 k-points, spin-polarised): 25 s (bands at 40 k-points) and 31 s (bands at 181 k-points) on 16 vCPUs (AMD EPYC).", "s-dftd3, D3 dispersion energies at several volumes (20 atoms): 1 s on 4 vCPUs (Intel Xeon).", "Together these used 11 vCPU-hours."]}}